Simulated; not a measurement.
{"property": "capture of carriers at a defect's level", "host": "monoclinic HfO₂", "formula": "HfO2", "space_group": "P2_1/c", "defect": "F on a site of O next to Nb on a site of Hf", "symbol": "F_O–Nb_Hf", "level": "(+2/+1)", "lies_on": "site 2 of O's 2 kinds (3 Hf at a mean 2.08 Å in the crystal)", "method": "Every value is calculated by DFT, and not measured, in our plane-wave PAW DFT code. Each is under its method's name: the screened hybrid HSE06; DD-r²SCAN, which is r²SCAN with a share of 1/ε∞ = 0.22 of unscreened exact exchange; the middle-range hybrid HISS; or plain r²SCAN, whose gap is too narrow. The cell has 144 sites, on r²SCAN's lattice, with one mean-value k-point and smooth cutoffs centred on 510 eV (HSE06 and HISS) and 570 eV (DD-r²SCAN and r²SCAN). Each charge's start came from a search of many sites, shapes and spins in r²SCAN and HSE06, on an earlier build. HSE06 relaxed those starts. To find two states that a downhill path joins, one charge's structure is then given the other charge and relaxed. Each method relaxed both states at those spins, and followed each along the line through the minima, with closed shells kept unpolarised. Lower electronic states were searched for at both minima's structures, and not at the other points. The points take a looser SCF tolerance than the default, which moved a test's energy by under 0.2 meV. Where the carrier leaves its orbital on the defect, the difference of the two curves is extended as a straight line. Levels have Kumagai and Oba's correction (Phys. Rev. B 89, 195205), and count from that method's own band edges. The ions beyond the cell are added, as a second vibration that a point charge displaces, to the relaxation energies, Huang–Rhys factors, light, barriers and cross-sections. Cross-sections follow Alkauskas, Yan and Van de Walle (Phys. Rev. B 90, 075202), on each method's anharmonic curves. All take HSE06's electron–phonon coupling with the bands within 26 meV of the edge, uncorrected for the cell's charge, and a point charge's Sommerfeld factor at HSE06's harmonic mean mass. That analysis is by our own code. There is no spin–orbit coupling, dispersion term, vibrational entropy or narrowing of the gap by vibrations.", "lab_check": {"result": "This kind missed most of the marks that were set before it was compared with measurements. Only its levels passed. The figures are HSE06's, mostly for Si, Ge and GaN, and no gate oxide or silicon nitride was checked.", "levels": "Passed in HSE06 and DD-r²SCAN, and missed in the other two. 55 of 57 were found, and missed by 0.13 eV on average (10% of the gap), and by up to 0.67. DD-r²SCAN's missed by 0.13, HISS's by 0.18 and r²SCAN's by 0.28. Differences within a host missed by 0.14 eV, which is 90% of their mean size, though those over 0.2 eV had the right sign in 93% of pairs. The only three in oxides (Ga₂O₃ and ZnO) were all about 0.4 eV too shallow (34 to 71% of their depth). HSE06's gaps of GaN and AlN are 8% too narrow, and the other hybrids' 5 to 16% too wide. Oxides' gaps may be further off.", "relaxation_energies": "Missed. 20 were too large by 0.17 eV on average (53% of the measured mean), as an offset and not a factor, and the other hybrids' were larger still. In GaN about 0.07 eV of that comes from how the measured ones are defined. Changes within a host were good to 28%, and those over 0.1 eV had the right sign in 96% of pairs. Ten phonon energies were 37% too low, largely as they leave out the ions beyond the cell.", "light": "Missed. All 16 energies were too low, by 0.45 eV on average (17%; DD-r²SCAN's missed by 12% and HISS's by 11%) and by up to 1.3 in ZnO, though changes over 0.2 eV within a host all had the right sign. Ten widths in GaN were within 11% on average, but their order was unreliable.", "cross_sections": "Missed badly. 30 of 44 got a value. The 16 that release under three times their relaxation energy were off by a median factor of 10, and by up to 10⁵. The other 14 were off by a median factor of about 6,000, and by up to 10¹⁰ or more, nearly all too low, as were all 7 at attractive centres.", "barriers": "Missed. The cross-sections' own had a value for only 11, which missed by 0.02 eV on average, or as much as their size. Of the 16 classical barriers on the curves, 8 were under 0.1 eV, and the rest were 0.12 to 2.3 eV. So a high barrier or a small cross-section here doesn't show that the real capture is slow."}, "known_error": "A random sample, of 69 levels of 25 defects, was repeated in HSE06 in a cell about twice as large, at one k-point. In gaps over 2 eV the levels moved by 0.3% of the gap on average, the relaxation energies by 1.5% of their mean and the barriers by 5% of theirs. In narrower gaps those were 1.3%, 7% and 27%, the last mostly in a few cases. Cross-sections typically moved under twofold, but at worst by over 10⁵ (in Ge). By the later, fuller set of those repeats, about one in nine distances between the minima, and one in seven Huang–Rhys factors, moved by 10% or more. Searching 26 crossings in all coordinates changed their barriers by about 20% of their mean, and lowered 5 by over 0.1 eV. In a small cell, VASP's HSE06 repeated 172 sums of the two relaxation energies to 0.3% of their mean in the wider gaps, and to 0.5% in the narrower. In one more it ended in another electronic state, and was 55% higher. A barrier that rests on an extended curve is rough. Searching 61 defects again, with three times the random moves, found a lower state at 7 of their 183 stable charges (4%).", "definitions": "Q is the mass-weighted distance along the straight line from the higher charge's minimum (x = 0) to the lower's (x = 1). A charge's relaxation energy is its energy at the other's structure above its own minimum. Its phonon energy is from the cell's curvature along Q about that minimum, and its Huang–Rhys factor counts the phonons in its relaxation. A barrier on the curves is the least classical energy at which the two states meet, with the carrier at its band's edge. Tunnelling or a crossing off the line can make a real activation energy far lower, and a repulsive centre's field adds to it. Marcus's is (released − λ)²/4λ, for the mean relaxation energy λ, where the two are within twofold. A capture is inverted if it releases more than the final charge's relaxation energy. Light's energies are vertical ones, between the level and that band's edge. They're given where they lie in the gap and both charges keep the carrier on the defect, and don't show that it glows. A width is at half height, for a Gaussian. It takes one vibration along the line for all those in the cell, and so is narrower than they would give wherever soft and stiff ones both take part. A cross-section is for direct capture by many phonons alone, into one final structure, and is the coefficient over √(3kT/m), with the density-of-states mass. It leaves out capture through excited or hydrogen-like states, other vibrations, Auger capture and light, so a real one can be far larger. The carrier is taken to be in its band, though many oxides trap holes by themselves. A host's atom between the sites, with an empty site beside it, has sometimes just swung aside by about 1 Å, with its bonds whole. A small v is a vacancy.", "notes_with_values_in_HSE06_unless_they_name_another_method": ["In this host HSE06 traps a hole with no defect, about 0.11 eV from its band's edge. So a defect binds one only by as much as its level is deeper than that.", "Some of these results are doubtful; see the notes after them."], "band_gap_eV": {"HSE06": 5.72, "DD-r²SCAN": 6.58, "HISS": 6.58, "r²SCAN": 4.59}, "level_above_valence_band_eV": {"HSE06": 3.26, "DD-r²SCAN": 3.59, "HISS": 3.59, "r²SCAN": 2.65}, "distance_between_the_minima_u½Å": {"HSE06": 1.41, "DD-r²SCAN": 1.41, "HISS": 1.4, "r²SCAN": 1.38}, "longest_move_of_an_atom_Å": {"HSE06": 0.1, "DD-r²SCAN": 0.1, "HISS": 0.11, "r²SCAN": 0.09}, "part_of_each_relaxation_energy_from_ions_beyond_the_cell_eV": 0.28, "states": [{"charge": 2, "net_spin_μB": 0, "structure_in_HSE06": "One F lies on a 3-fold site of O, with 2 Hf at 2.16 to 2.28 Å, 1 Nb at 2.20 Å and 6 O at 2.41 to 2.79 Å. One Nb lies on a 7-fold site of Hf, with 6 O at 1.91 to 2.15 Å and 1 F at 2.20 Å. Those two atoms are 2.20 Å apart.", "relaxation_energy_eV": {"HSE06": 0.95, "DD-r²SCAN": 0.98, "HISS": 1.03, "r²SCAN": 0.88}, "phonon_energy_meV": {"HSE06": 54, "DD-r²SCAN": 55, "HISS": 58, "r²SCAN": 52}, "Huang_Rhys_factor": {"HSE06": 16.0, "DD-r²SCAN": 16.0, "HISS": 16.0, "r²SCAN": 15.0}}, {"charge": 1, "net_spin_μB": 1, "structure_in_HSE06": "One F lies on a 3-fold site of O, with 2 Hf at 2.13 to 2.25 Å, 1 Nb at 2.22 Å and 5 O at 2.48 to 2.75 Å. One Nb lies on a 7-fold site of Hf, with 6 O at 1.99 to 2.20 Å and 1 F at 2.22 Å. Those two atoms are 2.22 Å apart.", "relaxation_energy_eV": {"HSE06": 0.96, "DD-r²SCAN": 0.99, "HISS": 1.04, "r²SCAN": 0.88}, "phonon_energy_meV": {"HSE06": 53, "DD-r²SCAN": 54, "HISS": 56, "r²SCAN": 51}, "Huang_Rhys_factor": {"HSE06": 16.0, "DD-r²SCAN": 17.0, "HISS": 17.0, "r²SCAN": 15.0}}], "electron_capture": {"reaction": "F_O–Nb_Hf(+2) + e⁻ → F_O–Nb_Hf(+1)", "centre": "attractive", "energy_released_eV": {"HSE06": 2.46, "DD-r²SCAN": 2.99, "HISS": 2.99, "r²SCAN": 1.93}, "barrier_rests_on_an_extended_curve_in": "DD-r²SCAN and r²SCAN", "Marcus's_barrier_eV": {"HSE06": 0.6, "DD-r²SCAN": 1.02, "HISS": 0.93, "r²SCAN": 0.32}, "emitted_light_eV": {"HSE06": 1.51, "DD-r²SCAN": 2.0, "HISS": 1.95, "r²SCAN": 1.06}, "its_width_at_0_K_eV": {"HSE06": 0.57, "DD-r²SCAN": 0.59, "HISS": 0.61, "r²SCAN": 0.54}, "absorbed_light_that_frees_the_carrier_eV": {"HSE06": 3.41, "DD-r²SCAN": 3.97, "HISS": 4.02, "r²SCAN": 2.81}, "doubts_on_the_cross_section": "With the coupling at F_O–Nb_Hf(+2) instead, HSE06 gives 1.5e-20 cm². An attractive centre often captures much faster through its hydrogen-like states.", "direct_multiphonon_cross_section_at_300_K_cm²": {"HSE06": 1.6e-18, "DD-r²SCAN": 1.9e-21, "HISS": 9.7e-21, "r²SCAN": 1.8e-16}, "its_range_among_the_hybrids_in_decades": 2.9, "in_HSE06": {"coupling_eV_per_u½Å": 0.032, "coupling_taken_at": "F_O–Nb_Hf(+1)", "Sommerfeld_factor_at_300_K": 21.0, "coefficient_at_300_K_cm³_per_s": 1.5e-11, "cross_section_cm²": {"150 K": 9.9e-19, "450 K": 4.8e-18}, "its_activation_energy_near_300_K_eV": 0.05}}, "hole_capture": {"reaction": "F_O–Nb_Hf(+1) + h⁺ → F_O–Nb_Hf(+2)", "centre": "repulsive", "energy_released_eV": {"HSE06": 3.26, "DD-r²SCAN": 3.59, "HISS": 3.59, "r²SCAN": 2.65}, "Marcus's_barrier_eV": {"HSE06": 1.39, "DD-r²SCAN": 1.72, "HISS": 1.58, "r²SCAN": 0.9}, "emitted_light_eV": {"HSE06": 2.31, "DD-r²SCAN": 2.61, "HISS": 2.56, "r²SCAN": 1.77}, "its_width_at_0_K_eV": {"HSE06": 0.57, "DD-r²SCAN": 0.58, "HISS": 0.6, "r²SCAN": 0.54}, "absorbed_light_that_frees_the_carrier_eV": {"HSE06": 4.21, "DD-r²SCAN": 4.58, "HISS": 4.63, "r²SCAN": 3.53}, "doubts_on_the_cross_section": "In HSE06 the capture releases over three times its relaxation energy, where one vibration gives far too little, and other routes usually take over.", "direct_multiphonon_cross_section_at_300_K_cm²": {"HSE06": "under 1e-24", "DD-r²SCAN": "under 1e-24", "HISS": "under 1e-24", "r²SCAN": "under 1e-24"}, "in_HSE06": {"coupling_eV_per_u½Å": 0.0011, "coupling_taken_at": "F_O–Nb_Hf(+2)", "Sommerfeld_factor_at_300_K": 0.0014}}, "agreement_between_methods": {"the_level_lies": {"in the gap's upper half": "HSE06, DD-r²SCAN, HISS and r²SCAN"}, "the_lower_barrier_on_the_curves_is": {"the electron's": "HSE06, DD-r²SCAN, HISS and r²SCAN"}, "the_electron's_capture_is": {"inverted": "HSE06, DD-r²SCAN, HISS and r²SCAN"}, "the_hole's_capture_is": {"inverted": "HSE06, DD-r²SCAN, HISS and r²SCAN"}, "range_of_λ_among_the_hybrids_as_percent_of_its_mean": 8}, "atoms_in_HSE06": {"orbital_that_takes_the_carrier": "By Löwdin's projections at x = 0.5 and one k-point, which can make like atoms differ, it has 76% on Nb1 (mostly d), and 1% on the half of the atoms that is furthest from the defect.", "bonds_and_near_distances_that_change_most_Å_from_+2_to_+1": ["O2–Nb1 1.984 → 2.073", "Hf4–O1 2.179 → 2.094", "Hf3–O1 2.237 → 2.155", "O1–Nb1 1.908 → 1.987", "O5–Nb1 2.061 → 2.140", "O3–Nb1 2.020 → 2.094"], "columns": "atom | place at x = 0, in Å from the defect's middle | move to x = 1, in Å | moments at x = 0 and 1, in μB | Bader charges likewise", "nearest_atoms": ["F1 | 0.65 0.81 -0.36 | 0.05 -0.01 -0.06 | 0.00 0.02 | -0.81 -0.81", "Nb1 | -0.65 -0.81 0.36 | 0.02 0.01 0.00 | 0.00 0.79 | 2.97 2.58", "O1 | 1.04 -1.68 0.49 | 0.08 -0.03 0.05 | 0.00 0.02 | -1.26 -1.31", "O2 | -1.58 -2.17 1.47 | -0.05 -0.06 0.01 | 0.00 0.03 | -1.33 -1.37", "O3 | -1.20 -2.15 -1.05 | -0.04 -0.01 -0.06 | 0.00 0.02 | -1.35 -1.38", "O4 | 0.15 -0.04 2.08 | 0.04 0.04 0.01 | 0.00 0.02 | -1.31 -1.33", "O5 | -2.08 0.39 1.24 | -0.06 0.02 0.04 | 0.00 0.03 | -1.35 -1.38", "O6 | -1.53 0.30 -1.26 | -0.04 0.03 -0.03 | 0.00 0.01 | -1.36 -1.38", "Hf1 | 2.46 1.97 -0.13 | 0.00 0.00 0.00 | 0.00 0.00 | 2.78 2.78", "Hf2 | -0.13 1.52 -2.38 | -0.01 -0.01 0.00 | 0.00 0.01 | 2.79 2.79", "O7 | 1.59 2.54 -1.99 | 0.00 0.01 -0.01 | 0.00 0.00 | -1.36 -1.36", "O8 | 1.17 3.36 0.58 | 0.00 0.00 0.00 | 0.00 0.00 | -1.36 -1.36", "Hf3 | 1.91 -1.09 2.47 | -0.01 -0.01 -0.01 | 0.00 0.01 | 2.78 2.78", "Hf4 | 2.34 -3.29 -0.18 | -0.01 0.03 0.02 | 0.00 0.01 | 2.79 2.78"]}, "curves_in_HSE06": {"columns": "x | Q in u½Å | the cell's energy in eV above its own minimum, of F_O–Nb_Hf(+2) | of F_O–Nb_Hf(+1). Brackets mark a point that the curve leaves out, as one charge's electrons are changing their state there or before it, and a dash one that wasn't obtained.", "points": ["-1.86 | -2.61 | 2.612 | –", "-1.38 | -1.94 | 1.410 | (3.601)", "-0.92 | -1.29 | 0.608 | 2.504", "-0.45 | -0.64 | 0.145 | 1.430", "0.00 | 0.00 | 0.000 | 0.671", "0.25 | 0.35 | 0.043 | 0.375", "0.50 | 0.70 | 0.170 | 0.166", "0.75 | 1.05 | 0.378 | 0.041", "1.00 | 1.41 | 0.666 | 0.000", "1.46 | 2.05 | 1.395 | 0.137", "1.96 | 2.76 | 2.475 | 0.596", "2.48 | 3.49 | 3.881 | 1.396", "3.03 | 4.26 | 5.674 | 2.596"]}, "host_crystal": {"primitive_cell_Å": ["5.1136 0.0000 -0.0068", "0.0000 5.1816 0.0000", "-0.8647 0.0000 5.2237"], "supercell_matrix": [[-1, 2, -1], [1, 2, 1], [2, -1, -1]], "nearest_image_Å": 12.4, "means_over_directions_in_r²SCAN": {"optical_permittivity": 4.55, "static_permittivity": 17.6, "mean_longitudinal_optical_phonon_meV": 83}, "masses_of_one_band_and_valley_in_HSE06": {"electron": {"density_of_states": 1.6, "harmonic_mean": 1.3}, "hole": {"density_of_states": 3.1, "harmonic_mean": 2.7}}}, "notes_on_the_results": {"notes_with_values_in_HSE06_unless_they_name_another_method": ["This F_O–Nb_Hf(+2) lies 0.14 eV above the lowest that was found at that charge, and so is metastable. The level between the two charges' lowest states is at 3.40 eV from the valence band's edge.", "In the search for starts this pair at +2 lay above its separated parts at every Fermi level, so there it isn't bound, and would last only while they can't move."]}, "run_times": ["HSE06 relaxation and search for lower electronic states in our DFT code, 4 runs (144 atoms): 29 to 92 s each on one H100.", "HSE06 in our DFT code: both charges' relaxations, the points of both curves, and the searches for lower electronic states (144 atoms): 287 s on one H100.", "HSE06 relaxation of the perfect supercell, and band edges in the primitive cell, in our DFT code (144 atoms): 19 s on one H200.", "HSE06 electron–phonon couplings with the band edges in our DFT code (144 atoms): 194 s on one H100.", "DD-r²SCAN in our DFT code: both charges' relaxations, the points of both curves, and the searches for lower electronic states (144 atoms): 392 s on one H100.", "DD-r²SCAN relaxation of the perfect supercell, and band edges in the primitive cell, in our DFT code (144 atoms): 26 s on one H200.", "HISS in our DFT code: both charges' relaxations, the points of both curves, and the searches for lower electronic states (144 atoms): 390 s on one H100.", "HISS relaxation of the perfect supercell, and band edges in the primitive cell, in our DFT code (144 atoms): 49 s on one H200.", "r²SCAN in our DFT code: both charges' relaxations, the points of both curves, and the searches for lower electronic states (144 atoms): 1,507 s on 32 vCPUs (AMD EPYC 9755).", "r²SCAN relaxation of the perfect supercell, and band edges in the primitive cell, in our DFT code (144 atoms): 21 s on 32 vCPUs (AMD EPYC)."]}